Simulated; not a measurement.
{"formula": "La6Bi2AsTe3", "space_group": "C2/m", "property": "orbital make-up of the electronic states", "method": {"name": "r²SCAN+rVV10, with Löwdin's projections of the states", "program": "our DFT code", "known_error": "In our tests on 61 crystals, our DFT code and VASP agreed within 0.05 eV on a centre and 1 point on a share nine times in ten, but another choice of orbitals often changes a share by 10 to 60% of itself, and typically moves a centre by 0.1 eV, or by 0.3 for an early metal's d and 0.7 for a metal's p."}, "notes": ["Our DFT code projects the states on free atoms' orbitals, made orthogonal by Löwdin's method, and our own script averages over energy, so counts and shares are approximate.", "A shell's centre is the mean energy of the middle 80% of its filled states, over all its element's atoms, and its marks are the means around their 10% and 90% points. Its count includes its share of the bonds, so a formally empty shell has one too.", "Energies are from the Fermi level, and states are counted down to −12 eV, or −17 for La 5d, Bi 6s, Bi 6p, As 4s, As 4p, Te 5s and Te 5p. A shell may have gaps between its marks, so its centre is a mean and needn't be a level. Weight in a distant band can pull a mark far out, and the centre too.", "Densities of states are of both spins, and are converged to about 5%, except beside narrow peaks and in dips. Those at the Fermi level are averaged over about 0.1 eV, so beside a steep edge they take in its tail.", "The rest of the states lies in shells that aren't named, such as most elements' outer s, or in no orbital, as between the atoms. Most metals' empty p shells aren't projected on, so their neighbours' counts and shares take in part of that weight.", "The d shell of La is wide enough to take in part of the neighbours' states, so its weight in the filled states and at the Fermi level can be too high.", "The f shell of La is empty in the free atom, so its count is mixed in from other states, and its weight in the filled states and at the Fermi level depends much on the projection.", "These states are calculated without spin–orbit coupling, which would split Bi 6p and Te 5p."], "structure": {"cell": {"a": 19.947, "b": 4.567, "c": 9.177, "beta": 103.19}, "sites": [["La", "4i", 0.157, 0, 0.0789], ["La", "4i", 0.1663, 0, 0.5828], ["La", "4i", 0.4989, 0, 0.2276], ["Bi", "4i", 0.3339, 0, 0.6667], ["As", "2a", 0, 0, 0], ["Te", "2c", 0, 0, 0.5], ["Te", "4i", 0.3299, 0, 0.1647]], "relaxed_in": "r²SCAN+rVV10", "starting_structure": "a calculated one from the Alexandria database"}, "values": {"filled_shells": {"La 5d": {"electrons_per_atom": 2.1, "centre_eV": null, "lower_mark_eV": null, "upper_mark_eV": -0.4}, "La 4f": {"electrons_per_atom": 0.2, "centre_eV": -2.04, "lower_mark_eV": -4.4, "upper_mark_eV": -0.2}, "Bi 6s": {"electrons_per_atom": 1.5, "centre_eV": -10.86, "lower_mark_eV": -11.0, "upper_mark_eV": -10.8}, "Bi 6p": {"electrons_per_atom": 3.7, "centre_eV": -2.3, "lower_mark_eV": -3.4, "upper_mark_eV": -1.8}, "As 4s": {"electrons_per_atom": 1.5, "centre_eV": -10.63, "lower_mark_eV": -10.7, "upper_mark_eV": -10.6}, "As 4p": {"electrons_per_atom": 3.8, "centre_eV": -2.68, "lower_mark_eV": -3.4, "upper_mark_eV": -2.3}, "Te 5s": {"electrons_per_atom": 1.6, "centre_eV": -12.05, "lower_mark_eV": -12.2, "upper_mark_eV": -11.8}, "Te 5p": {"electrons_per_atom": 4.4, "centre_eV": -3.81, "lower_mark_eV": -4.5, "upper_mark_eV": -2.7}}, "states_at_the_fermi_level_per_eV_per_atom": 0.42, "mean_states_per_eV_per_atom_in_ranges_from_the_fermi_level": {"−1.5 to 0 eV": 0.17, "−0.3 to 0 eV": 0.41, "0 to 0.3 eV": 0.43, "0 to 1.5 eV": 1.65}, "shares_at_the_fermi_level_percent": {"La 5d": 75, "La 4f": 13, "Te 5p": 4, "Bi 6p": 3, "As 4p": 1, "the rest": 4}, "states_at_the_fermi_level_per_eV_per_atom_of_its_element": {"La 5d": 0.63, "La 4f": 0.11, "Bi 6s": 0.002, "Bi 6p": 0.086, "As 4s": 0.001, "As 4p": 0.042, "Te 5s": 0.003, "Te 5p": 0.061}}, "ground_state": {"method": "r²SCAN+rVV10", "program": "our DFT code", "energy_above_hull_meV_per_atom": 13, "magnetic_order": "none"}, "notes_on_the_results": {"notes": ["Part of La 5d lies far down, among the s bands, which pull its lower mark down to −8.1 eV, and can pull its centre too, which comes out at −2.80 eV, so neither is given as a value.", "Within 1.5 eV of the Fermi level the density of states, per eV and atom and averaged over about 0.1 eV, is highest (9.46) at the upper end of that range. Within 1.5 eV of the Fermi level it is lowest (0.005) at −1.20 eV."]}, "run_times": {"this_property": ["Our DFT code, r²SCAN+rVV10 single point with density of states (12 atoms, 256 k-points, 1,800-point k-mesh for the density of states): 2.2 min on 16 vCPUs (AMD EPYC)."]}}